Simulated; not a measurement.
{"formula": "Fe2B2O5", "space_group": "P-1", "property": "relaxed structure and ground state", "method": {"name": "r²SCAN0", "program": "dft", "in_general": "The crystal is relaxed with density functional theory in a plane-wave PAW code, using r²SCAN0, a hybrid of r²SCAN with a quarter of exact exchange, with spin. DFT starts from a learned potential's guess (PET-MAD or PET-OMat) where that lies near the starting structure, and from the starting structure too where the guess goes far. A few collinear magnetic orders are tried wherever a moment survives, and the relaxation keeps the starting symmetry unless such an order lowers it. All this is at 0 K, for perfectly ordered crystals, without zero-point energy, spin–orbit coupling, a Hubbard U or long-range dispersion forces. Here r²SCAN relaxes each crystal first and searches its magnetic orders. r²SCAN0 then relaxes it again on a coarser k-mesh, and its energy is corrected to the usual mesh by the change that r²SCAN shows between the two. In HSE06, where we tested it, that leaves an error of about 2 meV per atom in an insulator, and up to 20 in a metal. Where both functionals give a crystal no moments and a gap of over 0.15 eV, and r²SCAN shows that the coarser mesh displaces its structure, that is corrected in the same way."}, "structure": {"cell": {"a": 3.244, "b": 6.103, "c": 9.326, "alpha": 104.23, "beta": 90.63, "gamma": 91.77}, "sites": [["Fe", "2i", 0.2372, 0.3638, 0.101], ["Fe", "2i", 0.2641, 0.7908, 0.638], ["B", "2i", 0.3044, 0.3206, 0.6455], ["B", "2i", 0.3348, 0.875, 0.1693], ["O", "2i", 0.2139, 0.0869, 0.1797], ["O", "2i", 0.2361, 0.2736, 0.4993], ["O", "2i", 0.2555, 0.5254, 0.7394], ["O", "2i", 0.2627, 0.6908, 0.0566], ["O", "2i", 0.4413, 0.1419, 0.703]], "relaxed_in": "r²SCAN0", "starting_structure": "a calculated one from the Materials Project", "before_relaxation": {"space_group": "P-1", "cell": {"a": 3.212, "b": 6.18, "c": 9.302, "alpha": 104.31, "beta": 90.26, "gamma": 91.57}, "sites": [["Fe", "2i", 0.241, 0.363, 0.1009], ["Fe", "2i", 0.2489, 0.7955, 0.6412], ["B", "2i", 0.3022, 0.3229, 0.6447], ["B", "2i", 0.3427, 0.8731, 0.1682], ["O", "2i", 0.2337, 0.0867, 0.178], ["O", "2i", 0.2376, 0.2768, 0.4969], ["O", "2i", 0.2536, 0.527, 0.7396], ["O", "2i", 0.2562, 0.6892, 0.0566], ["O", "2i", 0.4327, 0.1441, 0.703]]}}, "values": {"volume_Å3_per_atom": 9.94, "density_g_per_cm3": 3.96, "formation_energy_eV_per_atom": -2.323, "band_gap_eV": 4.59, "least_direct_gap_eV": 4.96, "magnetic_order": "antiferromagnetic", "net_spin_moment_μB_per_formula_unit": 0.0, "largest_atomic_spin_moment_μB": 3.46}, "notes_on_the_results": {"notes": ["Relaxed Fe₂B₂O₅: space group P-1, 18 atoms in the primitive cell, 9.94 Å³ per atom, 3.96 g/cm³", "Neighbours: Fe1 and Fe2 have 6 O at 2.00 to 2.36 Å. B1 and B2 have 3 O at 1.34 to 1.42 Å. O1 has 1 B at 1.34 Å and 3 Fe (1 at 2.00, 1 at 2.31 and 1 at 2.36 Å). O2 has 1 B at 1.34 Å and 2 Fe at 2.02 and 2.06 Å. O3 and O4 have 1 B at 1.35 Å and 3 Fe at 2.07 to 2.20 Å. O5 has 2 B at 1.41 and 1.42 Å (136° apart) and 1 Fe at 2.14 Å. The shortest Fe–Fe distance is 3.21 Å.", "Formation energy: −2.323 eV per atom, from ferromagnetic bcc Fe (space group Im-3m), α-rhombohedral B (space group R-3m) and O₂ molecules.", "Magnetism: antiferromagnetic, with no net moment. Spins are parallel out to 3.26 Å, and opposed in all of the Fe2–Fe2 pairs at 4.15 Å and in all at 4.18 Å. The spins form alternating (011) layers, 4.5 Å apart. The moments within atomic spheres, whose radii are about 0.4 of each atom's shortest bond and so grow with it, are Fe1 ±3.46, Fe2 ±3.46, O1 ±0.06, O2 ±0.05, O3 ±0.06, O4 ±0.06 μB. r²SCAN searched the magnetic orders from 35 collinear starts, and its best with opposed spins was then relaxed in r²SCAN0, as were parallel spins. In r²SCAN0 it lies 2.9 meV per Fe below them. In r²SCAN itself, the best order with opposed spins lies 6.7 meV per Fe below parallel spins.", "r²SCAN had relaxed the crystal to 9.99 Å³ per atom.", "Band gap (r²SCAN0): 4.59 eV, indirect. The least direct gap is 4.96 eV. That is in the zone of the magnetic cell, which is twice as large as the crystal's primitive cell and folds its bands. On this structure r²SCAN's gap is 0.76 eV, and direct."]}, "run_times": {"this_calculation": ["The learned potential PET-OMat, first guess at the structure, which DFT may not use (18 atoms): 10 s on 4 vCPUs (AMD EPYC).", "r²SCAN single point, 24 runs (spin-polarised): from 8 s (18 atoms, 64 k-points) to 60 s (36 atoms, 120 k-points) on 16 vCPUs, summing to 6.6 min.", "r²SCAN single point, 20 runs: from 5 s (18 atoms, 80 k-points, light settings) to 2.0 min (36 atoms, 120 k-points, spin-polarised) on 4 vCPUs, summing to 15 min.", "r²SCAN single point, 4 runs (36 atoms, spin-polarised, light settings): from 3 s (45 k-points) to 4 s (40 k-points) on one H100 GPU, summing to 13 s.", "r²SCAN relaxation (18 atoms, 108 k-points, spin-polarised, 10 steps): 51 s on 16 vCPUs (AMD EPYC).", "r²SCAN0 single point (36 atoms, 32 k-points, spin-polarised): 3.0 min on 32 vCPUs (Intel Xeon).", "r²SCAN0 single point, 2 runs (spin-polarised): 63 s (36 atoms, 20 k-points) and 2.7 min (18 atoms, 64 k-points) on 16 vCPUs (AMD EPYC).", "PBEsol+U single point, 4 runs (spin-polarised): from 5 s (18 atoms, 20 k-points) to 39 s (36 atoms, 12 k-points) on 4 vCPUs, summing to 63 s.", "PBEsol+U search for the lowest filling of the orbitals, 2 runs (spin-polarised, light settings): 65 s (18 atoms, 20 k-points) and 83 s (36 atoms, 12 k-points) on 4 vCPUs.", "r²SCAN0 single point (36 atoms, 32 k-points, spin-polarised): 13 min on 32 vCPUs (AMD EPYC).", "r²SCAN0 single point (18 atoms, 64 k-points, spin-polarised): 5.9 min on 16 vCPUs (AMD EPYC).", "r²SCAN0 relaxation (36 atoms, 32 k-points, spin-polarised, 6 steps): 5.8 min on 32 vCPUs (AMD EPYC).", "r²SCAN0 relaxation (18 atoms, 64 k-points, spin-polarised, 6 steps): 6.7 min on 16 vCPUs (Intel Xeon).", "r²SCAN single point with band energies, 2 runs (36 atoms, 120 k-points, spin-polarised): 42 s (bands at 40 k-points) and 79 s (bands at 228 k-points) on 16 vCPUs (AMD EPYC).", "r²SCAN0 single point with band energies (36 atoms, 20 k-points, bands at 2 k-points, spin-polarised): 72 s on 16 vCPUs (AMD EPYC).", "Together these used 20 vCPU-hours and 13 s of an H100."]}}